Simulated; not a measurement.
{"series": "SiCl3OCH(CH2N(CH3)2)(CH3)*, on the clean faces of conductors", "what_changes": "the face", "about": "These values are gathered from the members' own records, and the series may have further members that aren't given here. A pair of members is compared in the methods that have both. The methods disagree on it if two put it in opposite orders, each by more than any stated margin, and it's otherwise too close to tell if one is within that margin. Signs are counted likewise. A percentage is null where the mean size is within the margin. Agreement between methods doesn't show that they're right.", "quantities": [{"quantity": "the energy of SiCl3OCH(CH2N(CH3)2)(CH3)(g) → SiCl3OCH(CH2N(CH3)2)(CH3)*, in eV", "methods_and_checks": ["Plane-wave PAW DFT. rev-vdW-DF2 made the structures and vibrations, from starts that learned potentials proposed, and r²SCAN+rVV10, optB88-vdW and RPBE are single points on those structures. optB88-vdW is close kin to rev-vdW-DF2, so their agreement shows little, and RPBE has no dispersion, so it binds large fragments too weakly. A star marks what is adsorbed. Each fragment is alone in its cell on a clean face, where a film that grows is crowded and rough. Energies are electronic, with no zero-point energy unless they say so. Against 9 binding energies of H, O and small molecules on Ru, Rh and Ir, derived from measurements, the mean absolute error was 0.33 eV (29% of the mean size) in rev-vdW-DF2, 0.49 (43%) in r²SCAN+rVV10, 0.33 (29%) in optB88-vdW and 0.29 (25%) in RPBE. In rev-vdW-DF2, all of them were too strong. RPBE's error is mostly that of NH₃ and two alkanes, which it binds too weakly or not at all. In rev-vdW-DF2, 7 differences between them of over 0.2 eV (0.61 on average) were 25% off, and 100% had the right sign. So rev-vdW-DF2 missed our pass mark (0.2 eV and 25%, with differences under 50% off and 85% right in sign). Trends between faces are barely tested. No measured case had a halogen, a precursor or a large ligand, or was on Mo or a compound."], "members": [{"member": "NiSi(010)", "note": "It moves distant atoms of the slab by up to 0.46 Å, so its energy may include a change of the face itself. ", "rev-vdW-DF2": -1.42, "r²SCAN+rVV10": -1.65, "optB88-vdW": -1.46}, {"member": "NiSi(111)", "rev-vdW-DF2": -1.49, "r²SCAN+rVV10": -1.71, "optB88-vdW": -1.61}, {"member": "NiSi₂(111)", "rev-vdW-DF2": -1.15, "r²SCAN+rVV10": -1.29, "optB88-vdW": -1.27}, {"member": "δ-Ni₂Si(100)", "rev-vdW-DF2": -1.74, "r²SCAN+rVV10": -1.99, "optB88-vdW": -1.89}]}]}